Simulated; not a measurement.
{"formula": "Na3Cr3SiS8", "space_group": "R-3m", "property": "refractive index and optical absorption", "method": {"name": "r²SCAN by independent particles, moved to HSE06's gap, without excitons, local fields, phonons or spin–orbit coupling", "program": "dft", "known_error": "We have no test on magnets, and in our tests on 54 other crystals with direct gaps over 1.2 eV, it missed the refractive index measured below the gap by 3% on average."}, "notes": ["In a magnet one shift for all transitions is crude, and those within an ion's own shell, which colour many such crystals, are missing. Its magnetic order, with its orbitals, has less symmetry than the given structure, and so adds to any difference between polarisations. Domains, or warmth, would average that part out.", "HSE06 can open a false gap in a magnetic chalcogenide, pnictide or intermetallic compound of V, Cr, Fe, Co or Ni that is really a metal, or make a real gap far too wide: in one of our tests three times the measured one.", "The onsets share the error of HSE06's gap. In our tests on 44 magnetic insulators of 3d metals, HSE06 missed the measured gap, mostly an edge of absorption, by 0.7 eV on average, and was usually too wide.", "The remaining notes are on the crystal's structure and ground state.", "r²SCAN can choose the wrong magnetic order, or give one to a crystal that really has none."], "caution": "Some of these results are doubtful; see the notes after them.", "structure": {"cell": {"a": 6.984, "c": 19.878}, "sites": [["Na", "9d", 0.5, 0, 0.5], ["Cr", "9e", 0.5, 0, 0], ["Si", "3a", 0, 0, 0], ["S", "6c", 0, 0, 0.2666], ["S", "18h", 0.1609, 0.8391, 0.0646]], "relaxed_in": "r²SCAN", "starting_structure": "a calculated one from the Alexandria database"}, "values": {"refractive_index_at_long_wavelengths": 2.55, "electronic_permittivity": 6.51, "refractive_index_at_589_nm": 2.81, "refractive_index_at_589_nm_by_polarisation": {"across c": 2.96, "along c": 2.49}, "birefringence_at_long_wavelengths": 0.318, "birefringence_at_589_nm": 0.472, "abbe_number": null, "onset_of_direct_absorption_at_1_per_μm_eV": 2.7, "onset_above_band_gap_eV": 0.48, "onset_of_direct_absorption_at_10_per_μm_eV": 2.88, "direct_absorption_at_589_nm_per_μm": 0, "efficiency_of_an_ideal_solar_cell_0.5_μm_thick_by_direct_absorption_percent": 11.3}, "ground_state": {"method": "r²SCAN", "program": "dft", "energy_above_hull_meV_per_atom": 13, "magnetic_order": "antiferromagnetic"}, "notes_on_the_results": {"notes": ["Every transition is moved up by 0.56 eV, which makes the least direct gap 2.22 eV, as in HSE06. That is also its band gap.", "The transition across r²SCAN's least direct gap is weak: its Kane energy 2|p|²/m is 0.10 eV, as a mean over polarisations (0.15 across c and 0.00 along c). The first transition at that point whose mean Kane energy is 1 eV or more lies 1.05 eV higher.", "Direct absorption that is under 1 per μm, but can still matter in a thick piece, begins at the least direct gap of 2.22 eV.", "Some polarisation reaches 1 per μm at 2.38 eV, and at 2.75 eV all of them do, a spread of 0.37 eV. By axis, it is first reached at 2.39 eV across c and 2.73 eV along c. In between, the strongest absorption falls back to 0.62 per μm, at 2.62 eV.", "Up to 9 eV, the mean ε₂, smoothed by 0.1 eV, has peaks of 8.0 at 4.8 eV and 5.9 at 7.3 eV.", "The mean index rises by 0.2793 from 656 to 486 nm, for an Abbe number of 6.5, which doesn't count, since the crystal absorbs at or near those wavelengths.", "Sunlight (AM1.5G) offers 10.3 mA/cm² above the band gap of 2.22 eV, of which a film 500 nm thick on a mirror, with no reflection at its front, absorbs 6.4. With only the radiative loss of a perfect absorber with that gap, a film's efficiency would be 11.3%.", "The order of its spins splits polarisations that the given structure makes alike, so the spread of the onsets is unsure, and the birefringence may owe something to that order.", "The remaining notes are on the crystal's structure and ground state.", "In its magnetic order, a distortion strains the crystal by up to 0.3% and shifts atoms by up to 0.03 Å, which is averaged out in the structure that is given.", "Without a U, the gap in r²SCAN of a compound with moments on an open d shell can be several times too narrow."]}, "run_times": {"this_property": ["HSE06 single point with band energies (30 atoms, 18 k-points, bands at 6 k-points, spin-polarised): 2.0 min on 32 vCPUs (Intel Xeon).", "r²SCAN single point with independent-particle optics (30 atoms, 100 k-points, 261 bands, k·p interpolation between the k-points, spin-polarised): 6.5 min on 16 vCPUs (Intel Xeon).", "r²SCAN single point with independent-particle optics (30 atoms, 100 k-points, 1 k-point for the optics, 77 empty bands, spin-polarised): 4.5 min on 16 vCPUs (Intel Xeon).", "Together these used 4.0 vCPU-hours."]}}